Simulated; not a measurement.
{"formula": "Ba2MgSbO6", "space_group": "Fm-3m", "property": "orbital make-up of the electronic states", "method": {"name": "r²SCAN, with Löwdin's projections of the states", "program": "our DFT code", "known_error": "In our tests on 61 crystals, our DFT code and VASP agreed within 0.05 eV on a centre and 1 point on a share nine times in ten, but another choice of orbitals often changes a share by 10 to 60% of itself, and typically moves a centre by 0.1 eV, or by 0.3 for an early metal's d and 0.7 for a metal's p."}, "notes": ["Our DFT code projects the states on free atoms' orbitals, made orthogonal by Löwdin's method, and our own script averages over energy, so counts and shares are approximate.", "A shell's centre is the mean energy of the middle 80% of its filled states, over all its element's atoms, and its marks are the means around their 10% and 90% points. Its count includes its share of the bonds, so a formally empty shell has one too.", "What a shell has below the lowest energy that is counted, as in the 2s bands of N, O and F, is left out, so its count can be short.", "Energies are from the Fermi level, and states are counted down to −12 eV, or −17 for Ba 5p and Sb 5s. A shell may have gaps between its marks, so its centre is a mean and needn't be a level. Weight in a distant band can pull a mark far out, and the centre too.", "Densities of states are of both spins, and are converged to about 5%, except beside narrow peaks and in dips. Those at the Fermi level are averaged over about 0.1 eV, so beside a steep edge they take in its tail.", "The rest of the states lies in shells that aren't named, such as most elements' outer s, or in no orbital, as between the atoms. Most metals' empty p shells aren't projected on, so their neighbours' counts and shares take in part of that weight.", "The empty d shell of Ba is projected on for the shares, and not for the counts.", "The d shell of Ba is wide enough to take in part of the neighbours' states, so its weight at the Fermi level can be too high.", "These states are calculated without spin–orbit coupling, which would split Ba 5p and Sb 5p.", "The remaining notes are on the crystal's structure and ground state.", "r²SCAN can give a metal moments that are too large, or that the real one lacks, and can choose the wrong order."], "caution": "The crystal's structure or ground state is in some doubt; see the notes after the results.", "structure": {"cell": {"a": 8.194}, "sites": [["Ba", "8c", 0.25, 0.25, 0.25], ["Mg", "4a", 0, 0, 0], ["Sb", "4b", 0.5, 0.5, 0.5], ["O", "24e", 0.2573, 0, 0]], "relaxed_in": "r²SCAN", "starting_structure": "a calculated one from the Open Quantum Materials Database"}, "values": {"filled_shells": {"Ba 5p": {"electrons_per_atom": 5.9, "centre_eV": -10.08, "lower_mark_eV": -10.3, "upper_mark_eV": -9.0}, "Sb 5s": {"electrons_per_atom": 0.6, "centre_eV": -7.36, "lower_mark_eV": -7.8, "upper_mark_eV": -7.1}, "Sb 5p": {"electrons_per_atom": 1.0, "centre_eV": -4.1, "lower_mark_eV": -5.1, "upper_mark_eV": -3.0}, "O 2p": {"electrons_per_atom": 5.2, "centre_eV": -1.69, "lower_mark_eV": -4.7, "upper_mark_eV": -0.4}}, "states_at_the_fermi_level_per_eV_per_atom": 0.52, "mean_states_per_eV_per_atom_in_ranges_from_the_fermi_level": {"−1.5 to 0 eV": 1.09, "−0.3 to 0 eV": 0.59, "0 to 0.3 eV": 0.34, "0 to 1.5 eV": 0.068}, "shares_at_the_fermi_level_percent": {"O 2p": 96, "Ba 5d": 2, "the rest": 2}, "states_at_the_fermi_level_per_eV_per_atom_of_its_element": {"Ba 5d": 0.043, "Sb 5s": 0.0, "Sb 5p": 0.012, "O 2p": 0.83}}, "ground_state": {"method": "r²SCAN", "program": "our DFT code", "energy_above_hull_meV_per_atom": 42, "magnetic_order": "ferromagnetic"}, "notes_on_the_results": {"notes": ["Within 1.5 eV of the Fermi level the density of states, per eV and atom and averaged over about 0.1 eV, is highest (1.49) at the lower end of that range. Within 1.5 eV of the Fermi level it is lowest (0.000) at the upper end of that range.", "The remaining notes are on the crystal's structure and ground state.", "The crystal's carriers and moments are those of holes in its anions' p bands. A functional without exact exchange spreads such holes too far, and so can a hybrid on the same symmetric structure. A real crystal would probably trap them, on single anions or in bonds between two, and not be a magnetic metal."]}, "run_times": {"this_property": ["Our DFT code, r²SCAN single point with density of states, 2 runs (10 atoms, 8×8×8 k-mesh, 14×14×14 k-mesh for the density of states, spin-polarised): 19 to 20 s each on 16 vCPUs (AMD EPYC).", "Of these, the runs added for the analysis of the shells (methods run: r²SCAN) used 5.1 vCPU-minutes.", "Of these, the runs added for the analysis of the Fermi level (methods run: r²SCAN) used 5.3 vCPU-minutes.", "A calculation may also rest on runs that weren't added for it."]}}